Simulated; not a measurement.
{"formula": "Ti2WAl", "space_group": "Fm-3m", "property": "Bader charges", "method": {"name": "r²SCAN, with Bader's analysis of the density", "program": "our DFT code", "known_error": "In our tests on over 100 crystals, our DFT code's and VASP's mean charges of an element differed by 0.01 e in the median, and by about 0.3 e at most, in perchlorates, where our DFT code's match a calculation with all the electrons."}, "notes": ["A Bader charge is not an oxidation state: in a salt it's usually smaller, and in an alloy it also counts how the atoms share the space.", "Our own script averages the atoms' charges, and gives any maximum of the density on a bond between two like atoms of a non-metal or metalloid to those atoms.", "Electrons between the atoms, as in an electride, count as an atom's unless the density has a maximum there.", "The values leave out spin–orbit coupling."], "caution": "The crystal's structure or ground state is in some doubt; see the notes after the results.", "values": {"mean_charges_e": {"Ti": 1.14, "W": -1.95, "Al": -0.33}, "mean_basin_volumes_Å3": {"Ti": 10.8, "W": 26.0, "Al": 16.1}}, "structure": {"cell": {"a": 6.337}, "sites": [["Ti", "8c", 0.25, 0.25, 0.25], ["W", "4a", 0, 0, 0], ["Al", "4b", 0.5, 0.5, 0.5]], "relaxed_in": "r²SCAN", "starting_structure": "a calculated one from the Materials Project"}, "ground_state": {"method": "r²SCAN", "program": "our DFT code", "energy_above_hull_meV_per_atom": 21, "magnetic_order": "none"}, "notes_on_the_results": {"notes": ["The remaining notes are on the crystal's structure and ground state.", "The crystal lies 21 meV per atom above another structure of this formula, one from OQMD in space group P4/mmm.", "Spin–orbit coupling takes the ground state's density of states at the Fermi level from 0.73 to 0.52 per eV per atom. So large a change may come from a sharp peak, and is then unreliable."]}, "run_times": {"this_property": ["Our DFT code, r²SCAN single point with Bader charges (4 atoms, 15×15×15 k-mesh): 14 s on 4 vCPUs (AMD EPYC)."]}}